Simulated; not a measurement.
{"formula": "La7Rh4Pd", "space_group": "Cm", "property": "relaxed structure and formation energy", "method": {"name": "r²SCAN", "program": "dft", "known_error": "On alloys and other crystals with few anions or none in our tests, it missed measured formation enthalpies by 0.05 eV per atom and volumes by 1.5% on average. Its competing phases and elements may have used any of our builds. Put on one zero, their energies agreed within 0.13 meV per atom in nine of ten, but about one magnetic run in fifty ended in another state."}, "notes": ["The hull is built from a list of measured and predicted phases of these elements, in the same method. Most of those were relaxed by a learned potential and then loosely by DFT, which in a few left the potential's cell as it was.", "In our tests the cohesive energies of 22 transition metals missed by 0.4 eV per atom on average, and a compound carries its elements' errors in proportion.", "The states at the Fermi level are averaged over about 0.1 eV.", "A label such as La1 counts that element's sites, in the structure's order.", "The formation energy is relative to double hcp La, fcc Rh and fcc Pd (ferromagnetic in r²SCAN, unlike the real metal; the moments lower that metal by about 10 meV per Pd atom).", "Our list of phases has no other structure of this formula, so none was compared."], "values": {"formation_energy_eV_per_atom": -0.691, "energy_above_hull_meV_per_atom": 34, "cohesive_energy_eV_per_atom": 5.14, "band_gap_eV": 0.0, "states_at_fermi_level_per_eV_per_atom": 0.7, "unenhanced_sommerfeld_coefficient_mJ_per_K2_per_mol_of_atoms": 1.65, "density_g_per_cm3": 7.32, "volume_Å3_per_atom": 28.18, "magnetic_order": "none", "dimensions_of_bonding": 3, "is_polar": true, "nearest_neighbours_Å": {"La–Rh": 2.82, "La–Pd": 2.96}, "neighbours": {"La1": "4 Rh (2 at 2.90 and 2 at 3.25 Å), 1 Pd at 2.98 Å and 2 La at 3.65 and 3.90 Å", "La2 and La4": "5 Rh at 2.89 to 3.21 Å and 5 La at 3.65 to 3.85 Å", "La3": "2 Rh at 2.82 Å, 2 Pd at 2.96 Å and 11 La at 3.99 to 4.20 Å [2 more Rh at 4.10 to 4.14 Å]", "La5": "3 Rh (1 at 2.89 and 2 at 3.16 Å), 2 Pd at 2.96 Å and 8 La at 3.69 to 4.07 Å", "La6": "3 Rh at 2.84 Å, 1 Pd at 3.01 Å and 3 La (1 at 3.79 and 2 at 3.83 Å)", "La7": "4 Rh (2 at 2.86, 1 at 2.88 and 1 at 2.99 Å) and 8 La at 3.85 to 4.11 Å", "Rh1 and Rh2": "7 La at 2.84 to 3.25 Å", "Rh3 and Rh4": "6 La at 2.82 to 2.99 Å [octahedron, angles 84 to 97°]", "Pd": "6 La (4 at 2.96, 1 at 2.98 and 1 at 3.01 Å) [octahedron, angles 86 to 97°]"}, "lowest_mixture_of_other_formulas": [{"formula": "La5Rh3", "space_group": "P-1", "share_of_atoms": 0.667, "formation_energy_eV_per_atom": -0.67, "structure_is_from": "Alexandria"}, {"formula": "La2RhPd", "space_group": "C2/m", "share_of_atoms": 0.333, "formation_energy_eV_per_atom": -0.835, "structure_is_by_analogy": true}], "energy_above_that_mixture_meV_per_atom": 34}, "structure": {"cell": {"a": 13.818, "b": 4.055, "c": 12.481, "beta": 104.77}, "sites": [["La", "2a", 0, 0, 0], ["La", "2a", 0.0795, 0, 0.3025], ["La", "2a", 0.2312, 0, 0.8588], ["La", "2a", 0.388, 0, 0.4087], ["La", "2a", 0.4821, 0, 0.7129], ["La", "2a", 0.6904, 0, 0.5656], ["La", "2a", 0.78, 0, 0.1431], ["Rh", "2a", 0.0428, 0, 0.5466], ["Rh", "2a", 0.43, 0, 0.1694], ["Rh", "2a", 0.6204, 0, 0.9298], ["Rh", "2a", 0.7339, 0, 0.3553], ["Pd", "2a", 0.8521, 0, 0.779]], "relaxed_in": "r²SCAN", "before_relaxation": {"source": "a calculated one from the Alexandria database", "space_group": "Cm", "cell": {"a": 13.791, "b": 4.072, "c": 12.543, "beta": 104.94}, "sites": [["La", "2a", 0, 0, 0], ["La", "2a", 0.0803, 0, 0.3019], ["La", "2a", 0.2335, 0, 0.858], ["La", "2a", 0.391, 0, 0.4067], ["La", "2a", 0.4841, 0, 0.711], ["La", "2a", 0.6948, 0, 0.5649], ["La", "2a", 0.7777, 0, 0.141], ["Rh", "2a", 0.0429, 0, 0.5438], ["Rh", "2a", 0.4312, 0, 0.1657], ["Rh", "2a", 0.6207, 0, 0.9282], ["Rh", "2a", 0.7358, 0, 0.3541], ["Pd", "2a", 0.8544, 0, 0.7785]]}}, "notes_on_the_results": {"notes": ["DFT reaches this structure both by itself and after a learned potential has taken the relaxation's first steps. No distortion of lower symmetry was looked for, except any that an order of spins or orbitals brings, so the crystal may be unstable against one.", "No lower state came from starting with parallel or opposed spins."]}, "run_times": {"relaxation_and_ground_state": ["The learned potential PET-MAD, first guess at the structure, which DFT may not use (12 atoms): 10 s on 4 vCPUs (Intel Xeon).", "r²SCAN single point, 3 runs (12 atoms): from 26 s (36 k-points, spin-polarised) to 34 s (120 k-points, light settings) on 4 vCPUs, summing to 93 s.", "r²SCAN single point, 13 runs (12 atoms): from 14 s to 73 s (both of those: 120 k-points, spin-polarised, light settings) on 16 vCPUs, summing to 5.5 min.", "r²SCAN relaxation, 2 runs (12 atoms): 10 s (60 k-points, 4 steps) and 31 s (120 k-points, 5 steps) on 16 vCPUs (AMD EPYC).", "r²SCAN single point with band energies (12 atoms, 150 k-points, bands at 180 k-points): 29 s on 16 vCPUs (AMD EPYC).", "Together these used 1.9 vCPU-hours."]}}